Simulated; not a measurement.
{"title": "First ligand exchange, on α-cristobalite SiO₂(101) with 4.9 single silanols per nm²: Pd(acac)₂ binds at O–H and loses acac as Hacac", "sort": "first ligand exchange", "process": "Steps of this sort occur in a precursor's half-cycle of atomic layer deposition. These molecules and this surface are one of many combinations that were calculated for comparison, and need not be a working process.", "equation": "O–H* + Pd(acac)₂ → O–Pd(acac)* + Hacac", "notation": "A star marks what is bound to the surface. acac is acetylacetonato.", "surface": "α-cristobalite SiO₂(101) with 4.9 single silanols per nm²", "molecules": ["Pd(acac)₂, bis(acetylacetonato)palladium", "Hacac, acetylacetone (enol)"], "series": [{"series": "on several surfaces: Pd(acac)₂ binds at X–H and loses acac as Hacac", "what_changes": "the surface", "here": "α-cristobalite SiO₂(101) with 4.9 single silanols per nm²"}, {"series": "on α-cristobalite SiO₂(101) with 4.9 single silanols per nm²: M(acac)₂ binds at O–H and loses acac as Hacac", "what_changes": "the central atom M", "here": "Pd"}, {"series": "on α-cristobalite SiO₂(101) with 4.9 single silanols per nm²: PdL₂ binds at O–H and loses L as HL", "what_changes": "the ligand L", "here": "acac"}], "method": {"slab": "The slab was cut from the bulk crystal, with two sheets of tetrahedra. Its lowest layers are held at the bulk's places, and their cut bonds are capped with H. Its top was annealed with the learned potential PET-MAD-S 1.6, and r²SCAN+rVV10 then chose among several forms. The cell has r²SCAN+rVV10's own lattice constants. For this record DFT relaxed all but the 40 held atoms of the slab's 112 (Si₃₂H₁₆O₆₄), in a periodic cell of 12.86 by 12.86 Å at 99° (1.63 nm²) that is 27.5 Å high. Any DFT that went into making the slab beforehand, as for its lattice constants, was done in our DFT code, another plane-wave PAW code.", "dft": "Plane-wave PAW DFT in VASP 6.6.1, with a cutoff of 500 eV, the Γ point alone, Gaussian smearing of 0.01 eV and a dipole correction. Each gas is one molecule in a box, at the same cutoff. The PAW datasets are VASP's C_GW_new, H_GW, O_GW_new, Pd_sv_GW and Si, whose projectors are applied in real space on slabs. Structures were converged on r²SCAN+rVV10's own forces, to 0.03 eV/Å unless a doubt says otherwise, by our optimiser, in which a learned potential only chooses the next point. Each energy is then a single point from a fresh start, with its total moment held at a whole number. Where a closed shell on a slab had orbitals that polarise easily, or a narrow gap, a start with opposed moments was tried too, and a triplet if that won, if the gap was narrow or, in r²SCAN+rVV10, if one atom had filled and empty levels close together. A molecule with a small gap was tried at other total moments. Other methods began from r²SCAN+rVV10's moments, and on a slab kept an open shell's total. The lowest state is given, and that search can miss a lower one. The values in HSE06-D3(BJ), rev-vdW-DF2 and RPBE are such single points on r²SCAN+rVV10's structures, and not those methods' own minima or saddles. RPBE has no dispersion term, so can put a state that dispersion binds, as it does a large adsorbed molecule, far too high. Short launches in RPBE start each run, seed its spins, and print the charges of r²SCAN+rVV10's orbitals, which they then hold still. Their energies and forces, of which VASP can warn, aren't used.", "search": "Paths were searched with the potential PET-MAD (PET-MAD-S 1.6, learned from r²SCAN without spin), with D3(BJ) added. From 16 choices of reacting atoms it relaxed 217 poses with the bonds half made, tried to climb from 32 of them to saddles, and drove the bonds from 20 other starts, and found 14 paths, repeats included. The choices were of these sorts: at an OH bonded to one Si, with that group's own hydrogen; at an OH bonded to one Si, with the proton of a neighbour, an OH bonded to one Si; at an OH bonded to one Si, with that group's own hydrogen, from a start that also touches an OH bonded to one Si. A second learned potential made 187 further searches for saddles and relaxed 200 poses of the adsorbed gas. 8 of the lowest paths were then tried in DFT. The record gives one that runs downhill from the gas if there is one, and otherwise the lowest, preferring those without side reactions. Each saddle has a negative curvature in DFT, and was followed down on both sides. A lower path, or another reaction altogether, may exist. Any barrier between the gas and the path's start wasn't searched for in DFT.", "clusters": "A value “on a cluster” is the slab's in HSE06-D3(BJ), plus the named method's less HSE06-D3(BJ)'s on C10H22O6PdSi2, which is cut from each structure around the reacting atoms, with H on its 6 cut bonds. A gas is its own cluster. Those runs are PySCF's, all-electron and scalar-relativistic (X2C), with density fitting and no counterpoise correction. The functionals are in x2c-TZVPPall with added diffuse functions, and the VV10 and rVV10 terms are evaluated on densities that were converged without them. Whatever the cluster leaves out, such as most of a molecule's binding by dispersion, stays the hybrid's. As a test of the cut, the change from r²SCAN+rVV10 to HSE06-D3(BJ) in the barrier differs by 0.01 eV between cluster and slab, or 1% of that value. In six other cases, ωB97M-V's values on a cluster lay a mean 0.07 eV (6%) from its values on the whole slab in our DFT code, mostly binding more, and 0.19 eV (25%) for one adsorption.", "zero_point_terms": "They are harmonic, from the vibrations of 13 atoms at and around the reacting bonds, with all the others held. Each is for r²SCAN+rVV10's own states, and needn't suit a method whose value is between others. None is given for a value whose free molecule isn't wholly among those atoms. DFT's are from central differences of 0.03 Å, which soften the turning of an X–H, so that a free H₂'s or HF's reads up to about 200i cm⁻¹. "}, "known_errors": ["This sort of step missed our check against measurements. Against 4 measured apparent activation energies, of silanes with silica's OH and of water with Al–CH₃, with zero-point terms added, r²SCAN+rVV10 was off by 0.27 eV on average (31% of their mean size), and too low in 2. On the same structures the error was 0.26 eV (30%) in HSE06-D3(BJ), 0.28 eV (33%) in rev-vdW-DF2, 0.48 eV (56%) in RPBE. Of 5 differences over 0.3 eV between those cases, r²SCAN+rVV10 had the right sign in 3, and was off by 0.45 eV (55%) on average. One reference was measured in supercritical CO₂, and one is our slope through two measured rates. No barrier of a metal precursor, or on a nitride, was checked. As a rough test of energies, one molecule's ligand exchanges in r²SCAN+rVV10 released this share of a whole cycle's measured heat, which includes the film's condensation: 72% for Al₂O₃. These checks, and any counts of repeated searches, are from calculations in our DFT code, another code. On our DFT code's structures for 81 cases, VASP's barriers and energies differed from that code's by a mean 0.016 eV in r²SCAN+rVV10 (1.4% of their mean size), by 0.009 eV or less in HSE06-D3(BJ) and RPBE (under 1%), and by 0.031 eV in rev-vdW-DF2 (3%). In the 38 quickest of 64 cases that were repeated whole, r²SCAN+rVV10's values differed by a median 0.013 eV (1%). But three of those searches ended with another path or site, and had values up to fourfold, or 1.5 eV, apart.", "In 97 random steps of this kind, searched with one potential, a second search with twice the tries found a path more than 0.1 eV lower, or one with no barrier, in 16, where barriers averaged 0.9 eV. Three slower ones hadn't ended, and neither search can find a mechanism that wasn't among its routes.", "In our DFT code, a finer k-mesh moved barriers and reaction energies by under 0.01 eV on average (under 1%), and by 0.17 eV at most.", "Energies are electronic ones, extrapolated to no smearing, with no zero-point, thermal or entropy terms and no spin–orbit coupling. They hold for this slab and coverage, and the slab's size wasn't varied for this case."], "doubts": ["Some of these results are doubtful; see the notes after them."], "reacting_bonds": {"site_and_mechanism": "at an OH bonded to one Si, with that group's own hydrogen, from a start that also touches an OH bonded to one Si (as the search began, since a pair that it drew together doesn't meet on the path)", "bonds_to_form": ["H102–O116", "Pd113–O98"], "bonds_to_break": ["O98–H102"], "pairs_that_the_search_drew_together": ["Pd113–O105"], "bonds_free_to_break_or_stay": ["Pd113–O116", "Pd113–O120"]}, "outcome": "One saddle was found on the path. The path's largest rise is from the adsorbed complex to the products apart.", "values": [{"quantity": "barrier", "definition": "The energy of the saddle less that of the adsorbed complex. The path itself starts 0.10 eV above the latter, and no barrier between those two was calculated.", "eV": {"r²SCAN+rVV10": 1.1, "HSE06-D3(BJ)": 1.14, "rev-vdW-DF2": 1.12, "RPBE": 1.06, "ωB97M-V on a cluster": 1.07}, "agreement": "The slab's 3 methods with dispersion span 0.04 eV, or 4% of r²SCAN+rVV10's value.", "zero_point_term_to_add_eV": {"r²SCAN+rVV10": -0.04}}, {"quantity": "saddle's energy from the gas", "definition": "The energy of the saddle less that of the reactants apart. It's negative where the saddle lies below the gas's level.", "eV": {"r²SCAN+rVV10": -0.43, "HSE06-D3(BJ)": -0.51, "rev-vdW-DF2": -0.24, "RPBE": 1.22, "ωB97M-V on a cluster": -0.55}, "agreement": "The slab's 3 methods with dispersion agree on the sign, and span 0.27 eV, or 63% of r²SCAN+rVV10's value. RPBE, without dispersion, has the opposite sign to r²SCAN+rVV10."}, {"quantity": "reverse barrier", "definition": "The energy of the saddle less that of the path's end.", "eV": {"r²SCAN+rVV10": 0.4, "HSE06-D3(BJ)": 0.39, "rev-vdW-DF2": 0.4, "RPBE": 0.21, "ωB97M-V on a cluster": 0.35}, "agreement": "The slab's 3 methods with dispersion span 0.01 eV, or 3% of r²SCAN+rVV10's value.", "zero_point_term_to_add_eV": {"r²SCAN+rVV10": -0.01}}, {"quantity": "largest rise", "definition": "Each method's own largest rise from one state to a later one, between the reactants and the products, among the states that it calculated. In r²SCAN+rVV10 it's from the adsorbed complex to the products apart.", "eV": {"r²SCAN+rVV10": 2.65, "HSE06-D3(BJ)": 2.59, "rev-vdW-DF2": 2.48, "RPBE": 1.55, "ωB97M-V on a cluster": 2.59}, "agreement": "The slab's 3 methods with dispersion span 0.17 eV, or 6% of r²SCAN+rVV10's value."}, {"quantity": "adsorption energy", "definition": "The energy of the adsorbed complex less that of the reactants apart. It's negative where the gas binds, before it reacts. Only places near the reacting sites were searched.", "eV": {"r²SCAN+rVV10": -1.52, "HSE06-D3(BJ)": -1.65, "rev-vdW-DF2": -1.37, "RPBE": 0.16, "ωB97M-V on a cluster": -1.62}, "agreement": "The slab's 3 methods with dispersion agree on the sign, and span 0.28 eV, or 18% of r²SCAN+rVV10's value. RPBE, without dispersion, has the opposite sign to r²SCAN+rVV10."}, {"quantity": "reaction energy", "definition": "The energy of the products apart less that of the reactants apart. It's negative where the step releases energy. The surface after was relaxed from this path's end, and may not be in its lowest form.", "eV": {"r²SCAN+rVV10": 1.12, "HSE06-D3(BJ)": 0.94, "rev-vdW-DF2": 1.11, "RPBE": 1.55, "ωB97M-V on a cluster": 0.96}, "agreement": "The slab's 3 methods with dispersion agree on the sign, and span 0.18 eV, or 16% of r²SCAN+rVV10's value. RPBE, without dispersion, has the same sign as r²SCAN+rVV10."}, {"quantity": "reaction energy to the lowest product found", "definition": "The same equation's energy, to the lowest product of a separate search over sites and conformers, which a learned potential proposed and DFT relaxed. No path to that product was calculated. This case's series take this value. Its route or site, before it relaxed: at an OH bonded to one Si, with that group's own hydrogen, from a start that also touches an OH bonded to one Si. In it O98 is bonded to Si74 and Pd113; O106 is bonded to H110, Si82 and Pd113; Pd113 is bonded to O116, O120, O98 and O106.", "eV": {"r²SCAN+rVV10": 0.29, "HSE06-D3(BJ)": 0.15, "rev-vdW-DF2": 0.35, "RPBE": 1.01}, "agreement": "The slab's 3 methods with dispersion agree on the sign, and span 0.20 eV, or 69% of r²SCAN+rVV10's value. RPBE, without dispersion, has the same sign as r²SCAN+rVV10."}, {"quantity": "reaction energy before anything leaves", "definition": "The energy of the path's end less that of the reactants apart.", "eV": {"r²SCAN+rVV10": -0.83, "HSE06-D3(BJ)": -0.9, "rev-vdW-DF2": -0.64, "RPBE": 1.0, "ωB97M-V on a cluster": -0.9}, "agreement": "The slab's 3 methods with dispersion agree on the sign, and span 0.26 eV, or 31% of r²SCAN+rVV10's value. RPBE, without dispersion, has the opposite sign to r²SCAN+rVV10."}, {"quantity": "desorption energy of what leaves", "definition": "The energy of the products apart less that of the path's end. It includes the surface's relaxation afterwards, and no barrier to it was searched for.", "eV": {"r²SCAN+rVV10": 1.95, "HSE06-D3(BJ)": 1.84, "rev-vdW-DF2": 1.75, "RPBE": 0.55, "ωB97M-V on a cluster": 1.86}, "agreement": "The slab's 3 methods with dispersion agree on the sign, and span 0.20 eV, or 10% of r²SCAN+rVV10's value. RPBE, without dispersion, has the same sign as r²SCAN+rVV10."}], "rate_constants": {"about": "log₁₀ of rates in s⁻¹ over one saddle at one site, by harmonic transition-state theory. Each takes its method's energies, and r²SCAN+rVV10's quantum vibrations of the atoms that the zero-point terms cover, with those under 50 cm⁻¹ raised to that. The spread is that of the methods with dispersion. It isn't the whole error, since tunnelling, other paths, anharmonic motion and the other atoms' entropy are left out. None is given where a barrier is too low for the theory, or from a molecule that the method binds by under 3kT. They haven't been checked against measurements, and aren't rates of growth or etching.", "tables": [{"of": "From the adsorbed complex over the saddle. The molecule can desorb instead, so this doesn't rank gases by how readily they react. The products lie above this saddle, so the whole step can be far slower.", "rates": [{"celsius": 100, "log10_per_second": {"r²SCAN+rVV10": -2.0, "HSE06-D3(BJ)": -2.6, "rev-vdW-DF2": -2.4, "RPBE": null, "ωB97M-V on a cluster": -1.7}, "spread_in_decades": 0.9}, {"celsius": 200, "log10_per_second": {"r²SCAN+rVV10": 1.1, "HSE06-D3(BJ)": 0.5, "rev-vdW-DF2": 0.8, "RPBE": null, "ωB97M-V on a cluster": 1.3}, "spread_in_decades": 0.8}, {"celsius": 300, "log10_per_second": {"r²SCAN+rVV10": 3.0, "HSE06-D3(BJ)": 2.6, "rev-vdW-DF2": 2.8, "RPBE": null, "ωB97M-V on a cluster": 3.3}, "spread_in_decades": 0.7}, {"celsius": 400, "log10_per_second": {"r²SCAN+rVV10": 4.4, "HSE06-D3(BJ)": 4.1, "rev-vdW-DF2": 4.2, "RPBE": null, "ωB97M-V on a cluster": 4.6}, "spread_in_decades": 0.5}]}, {"of": "Backwards from the path's end over the saddle. The molecule can desorb instead, so this doesn't rank gases by how readily they react.", "rates": [{"celsius": 100, "log10_per_second": {"r²SCAN+rVV10": 7.4, "HSE06-D3(BJ)": 7.5, "rev-vdW-DF2": 7.4, "RPBE": 9.9, "ωB97M-V on a cluster": 8.2}, "spread_in_decades": 0.8}, {"celsius": 200, "log10_per_second": {"r²SCAN+rVV10": 8.6, "HSE06-D3(BJ)": 8.7, "rev-vdW-DF2": 8.6, "RPBE": 10.6, "ωB97M-V on a cluster": 9.2}, "spread_in_decades": 0.6}, {"celsius": 300, "log10_per_second": {"r²SCAN+rVV10": 9.4, "HSE06-D3(BJ)": 9.4, "rev-vdW-DF2": 9.4, "RPBE": 11.0, "ωB97M-V on a cluster": 9.8}, "spread_in_decades": 0.4}, {"celsius": 400, "log10_per_second": {"r²SCAN+rVV10": 9.9, "HSE06-D3(BJ)": 10.0, "rev-vdW-DF2": 9.9, "RPBE": 11.3, "ωB97M-V on a cluster": 10.3}, "spread_in_decades": 0.4}]}]}, "notes": ["HSE06-D3(BJ)'s exact exchange is on VASP's coarser grid (PRECFOCK = Fast). "], "states": {"about": "All of these are r²SCAN+rVV10's, unless a key names another method. An atom's number is its place in the cell, and a bonded neighbour is any atom within about 1.3 times the sum of the covalent radii, which at a saddle can be a mere contact. Energies count from the surface before the step, with any arriving gas far away. An imaginary wavenumber is from DFT's curvature along a direction that the optimiser's model gave, so its size is roughly a lower limit. Stiff vibrations are the harmonic ones above 1300 cm⁻¹, of the atoms around the reacting bonds alone. A slab's gap and edges are those of the whole thin slab at its k-points, surface states and underside included, so they aren't the material's own. Where a molecule has no bound empty level, its LUMO is a state of its box. The dipole is the whole cell's, and is positive where its positive end is on top. Bader's charges are from VASP's smooth valence density, in basins that critic2 found, and in tests lay up to 0.23 e from those of our DFT code (about 6% of Si's, and 10% of H's). Bader's charges are left out where their basins were doubtful, and on a slab with covalent bonds between like atoms, where their signs can mislead. Hirshfeld's are on another scale, and are usually several times smaller. ", "in_order": [{"state": "the surface before the step", "is": "a minimum", "lengths_Å": {"O98–H102": 0.97}, "stiff_vibrations_per_cm": [3706, 3773], "bonded_neighbours_Å": {"O98": "H102 0.97, Si74 1.63", "H102": "O98 0.97", "O105": "H109 0.96, Si81 1.63"}, "bader_charges_e": {"O98": -1.5, "H102": 0.7, "O105": -1.49}, "hirshfeld_charges_e": {"O98": -0.29, "H102": 0.15, "O105": -0.28}, "gap_eV": {"r²SCAN+rVV10": 6.71, "HSE06-D3(BJ)": 7.75}, "band_edges_from_the_vacuum_eV": {"r²SCAN+rVV10": {"highest_filled": -8.31, "lowest_empty": -1.6}, "HSE06-D3(BJ)": {"highest_filled": -9.2, "lowest_empty": -1.44}}, "dipole_e_Å": -0.1}, {"state": "the arriving gas", "is": "a molecule of PdC₁₀H₁₄O₄", "lengths_Å": {"Pd113–O116": 1.98, "Pd113–O120": 1.98}, "stiff_vibrations_per_cm": [1433, 1542], "bonded_neighbours_Å": {"Pd113": "O116 1.98, O134 1.98, O120 1.98, O130 1.98", "O116": "C115 1.27, Pd113 1.98", "O120": "C118 1.27, Pd113 1.98"}, "hirshfeld_charges_e": {"O116": -0.23, "O120": -0.23}, "homo_lumo_gap_eV": {"r²SCAN+rVV10": 2.99, "HSE06-D3(BJ)": 4.24}}, {"state": "the adsorbed complex", "is": "a minimum off the path, the lowest that was found with the gas whole, which may lie at another site", "energy_eV": -1.52, "lengths_Å": {"Pd113–O116": 1.99, "Pd113–O120": 1.97, "O130–H102": 1.75, "O134–H111": 1.78}, "stiff_vibrations_per_cm": [1433, 1530, 3402, 3797], "bonded_neighbours_Å": {"H102": "O98 0.98", "H111": "O107 0.98", "Pd113": "O120 1.97, O134 1.98, O116 1.99, O130 2.00", "O116": "C115 1.27, Pd113 1.99", "O120": "C118 1.27, Pd113 1.97", "O130": "C129 1.29, Pd113 2.00", "O134": "C132 1.28, Pd113 1.98"}, "bader_charges_e": {"H102": 0.69, "H111": 0.72, "Pd113": 0.97, "O116": -1.11, "O120": -1.11, "O130": -1.14, "O134": -1.13, "sum over the atoms from the gas": 0.1}, "hirshfeld_charges_e": {"H102": 0.11, "H111": 0.11, "O116": -0.21, "O120": -0.2, "O130": -0.2, "O134": -0.19}, "gap_eV": {"r²SCAN+rVV10": 2.94, "HSE06-D3(BJ)": 4.22}, "dipole_e_Å": 0.61}, {"state": "the path's start", "is": "a minimum", "energy_eV": -1.42, "lengths_Å": {"H102–O116": 1.81, "Pd113–O98": 3.57, "O98–H102": 0.98, "Pd113–O105": 3.26, "Pd113–O116": 2.0, "Pd113–O120": 2.0}}, {"state": "the saddle", "is": "a saddle", "energy_eV": -0.43, "lengths_Å": {"H102–O116": 1.58, "Pd113–O98": 2.37, "O98–H102": 1.0, "Pd113–O105": 2.97, "Pd113–O116": 2.47, "Pd113–O120": 2.01}, "angles_deg": {"O98–H102–O116": 150, "Pd113–O116–H102": 68, "H102–O98–Pd113": 79, "O116–Pd113–O98": 62, "O120–Pd113–O98": 97}, "stiff_vibrations_per_cm": [1395, 1541, 3097, 3720], "bonded_neighbours_Å": {"O98": "H102 1.00, Si74 1.63", "H102": "O98 1.00", "O105": "H109 0.97, Si81 1.61", "Pd113": "O130 1.98, O134 1.98, O120 2.01", "O116": "C115 1.26", "O120": "C118 1.29, Pd113 2.01"}, "hirshfeld_charges_e": {"O98": -0.28, "H102": 0.1, "O105": -0.29, "O116": -0.24, "O120": -0.2}, "gap_eV": {"r²SCAN+rVV10": 1.81, "HSE06-D3(BJ)": 3.34}, "dipole_e_Å": 0.42}, {"state": "the path's end", "is": "a minimum", "energy_eV": -0.83, "lengths_Å": {"H102–O116": 1.05, "Pd113–O98": 2.01, "O98–H102": 1.41, "Pd113–O105": 2.88, "Pd113–O116": 3.15, "Pd113–O120": 2.02}, "stiff_vibrations_per_cm": [1341, 1437, 1531, 2233, 3723], "bonded_neighbours_Å": {"O98": "Si74 1.61, Pd113 2.01", "H102": "O116 1.05", "O105": "H109 0.97, Si81 1.62", "Pd113": "O134 1.97, O130 1.99, O98 2.01, O120 2.02", "O116": "H102 1.05, C115 1.29", "O120": "C118 1.28, Pd113 2.02"}, "bader_charges_e": {"O98": -1.41, "H102": 0.69, "O105": -1.5, "Pd113": 1.0, "O116": -1.24, "O120": -1.15}, "hirshfeld_charges_e": {"O98": -0.34, "H102": 0.09, "O105": -0.3, "O116": -0.15, "O120": -0.19}, "gap_eV": {"r²SCAN+rVV10": 2.74, "HSE06-D3(BJ)": 4.11}, "dipole_e_Å": 0.7}, {"state": "the surface after the step", "is": "a minimum", "lengths_Å": {"Pd113–O98": 1.96, "Pd113–O105": 2.91}, "stiff_vibrations_per_cm": [3701], "bonded_neighbours_Å": {"O98": "Si74 1.59, Pd113 1.96", "O105": "H109 0.97, Si81 1.63", "Pd113": "O134 1.95, O98 1.96, O130 1.98"}, "hirshfeld_charges_e": {"O98": -0.41, "O105": -0.3}, "gap_eV": {"r²SCAN+rVV10": 1.59, "HSE06-D3(BJ)": 3.01}, "band_edges_from_the_vacuum_eV": {"r²SCAN+rVV10": {"highest_filled": -5.65, "lowest_empty": -4.05}, "HSE06-D3(BJ)": {"highest_filled": -6.54, "lowest_empty": -3.53}}, "dipole_e_Å": 0.66}, {"state": "the leaving gas", "is": "a molecule of C₅H₈O₂", "lengths_Å": {"H102–O116": 1.03}, "stiff_vibrations_per_cm": [1333, 1551, 1633, 2566], "bonded_neighbours_Å": {"H102": "O116 1.03", "O116": "H102 1.03, C115 1.31", "O120": "C118 1.25"}, "hirshfeld_charges_e": {"H102": 0.11, "O116": -0.17, "O120": -0.23}, "homo_lumo_gap_eV": {"r²SCAN+rVV10": 4.06, "HSE06-D3(BJ)": 4.94}}]}, "structures": {"about": "Positions in Å of the reacting groups and the atoms that hold them, with the vacuum along +z. The slab is periodic in its plane, so two bonded atoms may be printed a cell apart. The minima and saddles are r²SCAN+rVV10's.", "the path's start": "Si74 1.19 10.62 12.38; Si81 5.09 12.23 12.76; O98 1.25 11.44 13.78; H102 1.18 10.94 14.61; O105 4.95 11.51 14.20; H109 5.00 10.55 14.24; Pd113 3.17 9.74 16.27; C114 -0.89 8.68 15.52; C115 0.57 8.55 15.81; O116 1.21 9.66 15.89; C117 1.14 7.27 15.89; C118 2.49 6.96 15.81; C119 2.91 5.55 15.55; O120 3.47 7.80 15.89; H121 -1.45 7.78 15.78; H122 -1.31 9.54 16.04; H123 -1.03 8.86 14.45; H124 0.45 6.44 15.80; H125 2.08 4.85 15.68; H126 3.75 5.27 16.18; H127 3.24 5.47 14.51; C128 3.33 13.87 17.15; C129 3.76 12.44 17.01; O130 2.84 11.65 16.61; C131 5.09 12.10 17.28; C132 5.69 10.86 17.04; C133 7.17 10.70 17.22; O134 5.11 9.80 16.62; H135 3.32 14.33 16.15; H136 2.31 13.92 17.54; H137 4.00 14.44 17.78; H138 5.74 12.90 17.62; H139 7.63 11.58 17.68; H140 7.63 10.52 16.25; H141 7.37 9.82 17.84", "the saddle": "Si74 1.17 10.56 12.32; Si81 5.14 12.21 12.77; O98 1.20 11.27 13.79; H102 0.52 10.97 14.46; O105 5.10 11.46 14.20; H109 5.13 10.50 14.20; Pd113 2.59 10.75 15.62; C114 -1.69 9.14 16.61; C115 -0.25 9.26 16.17; O116 0.17 10.42 15.90; C117 0.50 8.06 16.08; C118 1.81 7.87 15.67; C119 2.36 6.47 15.62; O120 2.68 8.77 15.33; H121 -1.90 8.20 17.11; H122 -1.93 9.98 17.27; H123 -2.33 9.22 15.73; H124 -0.04 7.15 16.33; H125 1.59 5.73 15.78; H126 3.14 6.37 16.38; H127 2.83 6.29 14.65; C128 3.44 14.85 16.32; C129 3.53 13.35 16.40; O130 2.60 12.73 15.78; C131 4.59 12.77 17.10; C132 4.89 11.41 17.21; C133 6.14 10.98 17.92; O134 4.22 10.45 16.72; H135 3.67 15.16 15.29; H136 2.42 15.18 16.53; H137 4.14 15.33 17.00; H138 5.29 13.46 17.57; H139 6.59 11.79 18.49; H140 6.85 10.62 17.17; H141 5.91 10.14 18.58", "the path's end": "Si74 1.17 10.57 12.40; Si81 5.14 12.23 12.76; O98 1.14 11.13 13.90; H102 0.18 10.65 14.81; O105 5.10 11.46 14.19; H109 5.21 10.50 14.17; Pd113 2.53 10.92 15.35; C114 -1.96 9.07 16.75; C115 -0.66 9.28 16.04; O116 -0.59 10.45 15.51; C117 0.25 8.22 16.00; C118 1.58 8.05 15.58; C119 2.13 6.65 15.67; O120 2.44 8.91 15.18; H121 -1.96 8.20 17.40; H122 -2.20 9.97 17.33; H123 -2.75 8.95 16.00; H124 -0.17 7.31 16.41; H125 1.35 5.90 15.65; H126 2.70 6.56 16.60; H127 2.83 6.46 14.85; C128 3.69 14.97 15.89; C129 3.58 13.49 16.12; O130 2.68 12.90 15.41; C131 4.44 12.88 17.03; C132 4.53 11.51 17.31; C133 5.55 11.03 18.29; O134 3.83 10.58 16.79; H135 4.04 15.14 14.86; H136 2.71 15.44 15.96; H137 4.38 15.44 16.58; H138 5.13 13.53 17.55; H139 5.97 11.85 18.88; H140 6.36 10.55 17.74; H141 5.11 10.28 18.95"}, "notes_on_the_results": {"doubts": ["This path's product lies 0.8 eV above the lowest that was found in r²SCAN+rVV10, so the rise to it is this path's alone, and the step's may be far lower."]}, "run_times": ["search for the step's paths with the learned potential PET-MAD and D3(BJ) (141 atoms): 5,505 s on 16 vCPUs (AMD EPYC).", "first guesses at the step's saddles with the learned potential PET-MAD and D3(BJ) (141 atoms): 609 s on 16 vCPUs (AMD EPYC).", "searches for saddles and their ends with a learned potential, and not DFT, 3 runs (141 atoms): 47 to 377 s each on one shared H100.", "relaxations with a learned potential, and not DFT, 2 runs (126 to 141 atoms): 54 to 79 s each on one shared H100.", "checks of the proposed structures with the learned potential PET-MAD and D3(BJ), 2 runs (141 atoms): 337 to 1,000 s each on 8 vCPUs (AMD EPYC, Intel Xeon).", "search for the lowest product with the learned potential PET-MAD and D3(BJ) (141 atoms): 769 s on 16 vCPUs (Intel Xeon).", "single points of a molecule or a capped cluster in HSE06-D3(BJ), ωB97M-V, r²SCAN+rVV10, in a triple-zeta basis, in PySCF, 2 runs (12 to 15 atoms): 38 to 73 s each on 8 vCPUs (AMD EPYC, Intel Xeon).", "single points of a molecule or a capped cluster in HSE06-D3(BJ), ωB97M-V, r²SCAN+rVV10, in a triple-zeta basis, in PySCF, 2 runs (26 to 29 atoms): 274 to 349 s each on 16 vCPUs (Intel Xeon).", "single points of a molecule or a capped cluster in HSE06-D3(BJ), ωB97M-V, r²SCAN+rVV10, in a triple-zeta basis, in PySCF, 3 runs (41 atoms): 383 to 593 s each on 32 vCPUs (AMD EPYC)."]}